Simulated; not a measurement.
{"series": "Light impurities in CoSi₂, between the sites", "what_changes": "the guest", "about": "These values are gathered from the members' own records, and the series may have further members that aren't given here. A pair of members is compared in the methods that have both. The methods disagree on it if two put it in opposite orders, each by more than any stated margin, and it's otherwise too close to tell if one is within that margin. Signs are counted likewise. A percentage is null where the mean size is within the margin. Agreement between methods doesn't show that they're right.", "quantities": [{"quantity": "the static solution energy from the guest's element, in eV", "methods_and_checks": ["Calculated in VASP, in an ideal crystal, at r²SCAN's structures, which began from learned potentials' searches. The other methods are single points. We found no sound measurement for this sort of guest and host, so these values are unchecked."], "members": [{"member": "H", "note": "The guest's element is taken as H₂ gas.", "r²SCAN": 0.91, "r²SCAN+rVV10": 0.87, "PBEsol": 0.67, "RPBE": 0.98}, {"member": "He", "note": "The guest's element is taken as He gas.", "r²SCAN": 2.05, "r²SCAN+rVV10": 2.01, "PBEsol": 1.79, "RPBE": 2.07}, {"member": "B", "note": "The guest's element is taken as α-rhombohedral B. In its lowest form the guest has taken a host atom's site, and pushed that atom out. In the lowest interstitial at least one of the host's atoms has left its own site, which may take a high barrier. The values assume that such an atom stays near, though it may go off altogether and leave the guest with a vacancy. By the quicker settings, the guest in the undisturbed crystal lies about 1.7 eV higher, and would have a higher solution energy, a stronger binding to vacancies and perhaps a lower barrier, by up to that much. Its own record lists a doubt.", "r²SCAN": 0.78, "r²SCAN+rVV10": 0.69, "PBEsol": 0.7, "RPBE": 0.87}, {"member": "C", "note": "The guest's element is taken as diamond, which is not its standard state. In its lowest form the guest has taken a host atom's site, and pushed that atom out. In the lowest interstitial at least one of the host's atoms has left its own site, which may take a high barrier. The values assume that such an atom stays near, though it may go off altogether and leave the guest with a vacancy. By the quicker settings, the guest in the undisturbed crystal lies about 0.9 eV higher, and would have a higher solution energy, a stronger binding to vacancies and perhaps a lower barrier, by up to that much. Its own record lists a doubt.", "r²SCAN": 2.34, "r²SCAN+rVV10": 2.26, "PBEsol": 2.22, "RPBE": 2.34}, {"member": "O", "note": "The guest's element is taken as O₂ gas. In the lowest interstitial at least one of the host's atoms has left its own site, which may take a high barrier. The values assume that such an atom stays near, though it may go off altogether and leave the guest with a vacancy. Its own record lists a doubt.", "r²SCAN": -1.03, "r²SCAN+rVV10": -1.13, "PBEsol": -1.0, "RPBE": -0.58}, {"member": "F", "note": "The guest's element is taken as F₂ gas.", "r²SCAN": -0.72, "r²SCAN+rVV10": -0.8, "PBEsol": -0.58, "RPBE": -0.27}, {"member": "P", "note": "The guest's element is taken as P₂ gas, which is not its standard state. In its lowest form the guest has taken a host atom's site, and pushed that atom out.", "r²SCAN": 0.22, "r²SCAN+rVV10": 0.01, "PBEsol": -0.2, "RPBE": 0.41}, {"member": "S", "note": "The guest's element is taken as S₂ gas, which is not its standard state. In its lowest form the guest has taken a host atom's site, and pushed that atom out.", "r²SCAN": 1.16, "r²SCAN+rVV10": 0.96, "PBEsol": 0.66, "RPBE": 1.29}, {"member": "Ar", "note": "The guest's element is taken as Ar gas. In its lowest form the guest has taken a host atom's site, and pushed that atom out.", "r²SCAN": 7.58, "r²SCAN+rVV10": 7.43, "PBEsol": 7.14, "RPBE": 7.56}, {"member": "Br", "note": "The guest's element is taken as Br₂ gas, which is not its standard state. In its lowest form the guest has taken a host atom's site, and pushed that atom out.", "r²SCAN": 4.17, "r²SCAN+rVV10": 3.94, "PBEsol": 3.61, "RPBE": 4.2}, {"member": "I", "note": "The guest's element is taken as I₂ gas, which is not its standard state. In its lowest form the guest has taken a host atom's site, and pushed that atom out. In the lowest interstitial at least one of the host's atoms has left its own site, which may take a high barrier. The values assume that such an atom stays near, though it may go off altogether and leave the guest with a vacancy. Its own record lists a doubt.", "r²SCAN": 5.81, "r²SCAN+rVV10": 5.55, "PBEsol": 5.04, "RPBE": 5.56}], "agreement": {"margin": 0.03, "all methods": {"on_each_member's_sign": {"agree": 10, "disagree": 1}, "on_each_pair's_order": {"agree": 52, "disagree": 1, "too_close_to_tell": 2}}, "r²SCAN+rVV10 against r²SCAN": {"on_each_member's_sign": {"agree": 10, "disagree": 0, "too_close_to_tell": 1}, "on_each_pair's_order": {"agree": 55, "disagree": 0}, "mean_difference": -0.135, "mean_absolute_difference_as_percent_of_the_mean_size": 5.5, "mean_absolute_difference_in_changes_between_members_as_percent_of_their_mean_size": 3.0}, "PBEsol against r²SCAN": {"on_each_member's_sign": {"agree": 10, "disagree": 1}, "on_each_pair's_order": {"agree": 52, "disagree": 1, "too_close_to_tell": 2}, "mean_difference": -0.293, "mean_absolute_difference_as_percent_of_the_mean_size": 13.3, "mean_absolute_difference_in_changes_between_members_as_percent_of_their_mean_size": 10.5}, "RPBE against r²SCAN": {"on_each_member's_sign": {"agree": 11, "disagree": 0}, "on_each_pair's_order": {"agree": 55, "disagree": 0}, "mean_difference": 0.105, "mean_absolute_difference_as_percent_of_the_mean_size": 6.4, "mean_absolute_difference_in_changes_between_members_as_percent_of_their_mean_size": 7.3}}}, {"quantity": "the static migration barrier in the easiest direction, in eV", "methods_and_checks": [{"for": ["H"], "about": "Calculated in VASP, in an ideal crystal, at r²SCAN's structures, which began from learned potentials' searches. The other methods are single points. A check against measurements of hydrogen in compounds had too few cases for a verdict."}, {"for": ["He", "F", "P", "S", "Ar", "Br", "I"], "about": "Calculated in VASP, in an ideal crystal, at r²SCAN's structures, which began from learned potentials' searches. The other methods are single points. We found no sound measurement for this sort of guest and host, so these values are unchecked."}, {"for": ["B", "C", "O"], "about": "Calculated in VASP, in an ideal crystal, at r²SCAN's structures, which began from learned potentials' searches. The other methods are single points. A check against measurements of B, C, N or O in compounds had too few cases for a verdict."}], "members": [{"member": "H", "r²SCAN": 0.17, "r²SCAN+rVV10": 0.19, "PBEsol": 0.28, "RPBE": 0.18}, {"member": "He", "note": "Its own record lists a doubt.", "r²SCAN": 2.46, "r²SCAN+rVV10": 2.48, "PBEsol": 2.47, "RPBE": 2.22}, {"member": "B", "note": "In its lowest form the guest has taken a host atom's site, and pushed that atom out. In the lowest interstitial at least one of the host's atoms has left its own site, which may take a high barrier. The values assume that such an atom stays near, though it may go off altogether and leave the guest with a vacancy. By the quicker settings, the guest in the undisturbed crystal lies about 1.7 eV higher, and would have a higher solution energy, a stronger binding to vacancies and perhaps a lower barrier, by up to that much. Its own record lists a doubt.", "r²SCAN": 2.45, "r²SCAN+rVV10": 2.56, "PBEsol": 2.42, "RPBE": 2.05}, {"member": "C", "note": "In its lowest form the guest has taken a host atom's site, and pushed that atom out. In the lowest interstitial at least one of the host's atoms has left its own site, which may take a high barrier. The values assume that such an atom stays near, though it may go off altogether and leave the guest with a vacancy. By the quicker settings, the guest in the undisturbed crystal lies about 0.9 eV higher, and would have a higher solution energy, a stronger binding to vacancies and perhaps a lower barrier, by up to that much. Its own record lists a doubt.", "r²SCAN": 1.51, "r²SCAN+rVV10": 1.62, "PBEsol": 1.56, "RPBE": 1.16}, {"member": "O", "note": "In the lowest interstitial at least one of the host's atoms has left its own site, which may take a high barrier. The values assume that such an atom stays near, though it may go off altogether and leave the guest with a vacancy. Its own record lists a doubt.", "r²SCAN": 1.14, "r²SCAN+rVV10": 1.18, "PBEsol": 0.98, "RPBE": 0.95}, {"member": "F", "r²SCAN": 1.63, "r²SCAN+rVV10": 1.63, "PBEsol": 1.42, "RPBE": 1.39}, {"member": "P", "note": "In its lowest form the guest has taken a host atom's site, and pushed that atom out. With vacancies in equilibrium, r²SCAN has at most about 10^-8 of the guests as interstitials at 400 °C.", "r²SCAN": 2.82, "r²SCAN+rVV10": 2.85, "PBEsol": 2.63, "RPBE": 2.49}, {"member": "S", "note": "In its lowest form the guest has taken a host atom's site, and pushed that atom out. With vacancies in equilibrium, r²SCAN has at most about 10^-6 of the guests as interstitials at 400 °C.", "r²SCAN": 2.52, "r²SCAN+rVV10": 2.5, "PBEsol": 2.2, "RPBE": 2.18}, {"member": "Ar", "note": "In its lowest form the guest has taken a host atom's site, and pushed that atom out. Its own record lists a doubt.", "r²SCAN": 3.08, "r²SCAN+rVV10": 3.1, "PBEsol": 2.86, "RPBE": 2.65}, {"member": "Br", "note": "In its lowest form the guest has taken a host atom's site, and pushed that atom out. With vacancies in equilibrium, r²SCAN has at most about 10^-6 of the guests as interstitials at 400 °C.", "r²SCAN": 3.16, "r²SCAN+rVV10": 3.19, "PBEsol": 2.83, "RPBE": 2.65}, {"member": "I", "note": "In its lowest form the guest has taken a host atom's site, and pushed that atom out. In the lowest interstitial at least one of the host's atoms has left its own site, which may take a high barrier. The values assume that such an atom stays near, though it may go off altogether and leave the guest with a vacancy. With vacancies in equilibrium, r²SCAN has at most about 10^-13 of the guests as interstitials at 400 °C. Its own record lists a doubt.", "r²SCAN": 2.71, "r²SCAN+rVV10": 2.73, "PBEsol": 2.56, "RPBE": 2.46}], "agreement": {"margin": 0.03, "all methods": {"on_each_member's_sign": {"agree": 11, "disagree": 0}, "on_each_pair's_order": {"agree": 49, "disagree": 4, "too_close_to_tell": 2}}, "r²SCAN+rVV10 against r²SCAN": {"on_each_member's_sign": {"agree": 11, "disagree": 0}, "on_each_pair's_order": {"agree": 51, "disagree": 1, "too_close_to_tell": 3}, "mean_difference": 0.0345, "mean_absolute_difference_as_percent_of_the_mean_size": 1.8, "mean_absolute_difference_in_changes_between_members_as_percent_of_their_mean_size": 4.1}, "PBEsol against r²SCAN": {"on_each_member's_sign": {"agree": 11, "disagree": 0}, "on_each_pair's_order": {"agree": 50, "disagree": 3, "too_close_to_tell": 2}, "mean_difference": -0.131, "mean_absolute_difference_as_percent_of_the_mean_size": 7.5, "mean_absolute_difference_in_changes_between_members_as_percent_of_their_mean_size": 16.5}, "RPBE against r²SCAN": {"on_each_member's_sign": {"agree": 11, "disagree": 0}, "on_each_pair's_order": {"agree": 51, "disagree": 1, "too_close_to_tell": 3}, "mean_difference": -0.297, "mean_absolute_difference_as_percent_of_the_mean_size": 13.9, "mean_absolute_difference_in_changes_between_members_as_percent_of_their_mean_size": 15.1}}}, {"quantity": "log₁₀ of a lone interstitial's diffusivity in m²/s, in the fastest direction at 400 °C, by transition-state theory with the guest's own vibrations", "methods_and_checks": [{"for": ["H"], "about": "Calculated in VASP, in an ideal crystal, at r²SCAN's structures, which began from learned potentials' searches. The other methods are single points. A check against measurements of hydrogen in compounds had too few cases for a verdict."}, {"for": ["He", "F", "P", "S", "Ar", "Br", "I"], "about": "Calculated in VASP, in an ideal crystal, at r²SCAN's structures, which began from learned potentials' searches. The other methods are single points. We found no sound measurement for this sort of guest and host, so these values are unchecked."}, {"for": ["B", "C", "O"], "about": "Calculated in VASP, in an ideal crystal, at r²SCAN's structures, which began from learned potentials' searches. The other methods are single points. A check against measurements of B, C, N or O in compounds had too few cases for a verdict."}], "members": [{"member": "H", "r²SCAN": -8.1, "r²SCAN+rVV10": -8.2, "PBEsol": -8.8, "RPBE": -8.1}, {"member": "He", "note": "Its own record lists a doubt.", "r²SCAN": -23.9, "r²SCAN+rVV10": -24.1, "PBEsol": -24.0, "RPBE": -22.2}, {"member": "B", "note": "In its lowest form the guest has taken a host atom's site, and pushed that atom out. In the lowest interstitial at least one of the host's atoms has left its own site, which may take a high barrier. The values assume that such an atom stays near, though it may go off altogether and leave the guest with a vacancy. By the quicker settings, the guest in the undisturbed crystal lies about 1.7 eV higher, and would have a higher solution energy, a stronger binding to vacancies and perhaps a lower barrier, by up to that much. Its own record lists a doubt.", "r²SCAN": -24.8, "r²SCAN+rVV10": -25.6, "PBEsol": -24.6, "RPBE": -21.8}, {"member": "C", "note": "In its lowest form the guest has taken a host atom's site, and pushed that atom out. In the lowest interstitial at least one of the host's atoms has left its own site, which may take a high barrier. The values assume that such an atom stays near, though it may go off altogether and leave the guest with a vacancy. By the quicker settings, the guest in the undisturbed crystal lies about 0.9 eV higher, and would have a higher solution energy, a stronger binding to vacancies and perhaps a lower barrier, by up to that much. Its own record lists a doubt.", "r²SCAN": -19.2, "r²SCAN+rVV10": -20.0, "PBEsol": -19.4, "RPBE": -16.4}, {"member": "O", "note": "In the lowest interstitial at least one of the host's atoms has left its own site, which may take a high barrier. The values assume that such an atom stays near, though it may go off altogether and leave the guest with a vacancy. Its own record lists a doubt.", "r²SCAN": -15.9, "r²SCAN+rVV10": -16.0, "PBEsol": -14.7, "RPBE": -14.3}, {"member": "F", "r²SCAN": -19.7, "r²SCAN+rVV10": -19.8, "PBEsol": -18.2, "RPBE": -17.9}, {"member": "P", "note": "In its lowest form the guest has taken a host atom's site, and pushed that atom out. With vacancies in equilibrium, r²SCAN has at most about 10^-8 of the guests as interstitials at 400 °C.", "r²SCAN": -27.7, "r²SCAN+rVV10": -27.8, "PBEsol": -26.3, "RPBE": -25.2}, {"member": "S", "note": "In its lowest form the guest has taken a host atom's site, and pushed that atom out. With vacancies in equilibrium, r²SCAN has at most about 10^-6 of the guests as interstitials at 400 °C.", "r²SCAN": -25.5, "r²SCAN+rVV10": -25.4, "PBEsol": -23.1, "RPBE": -22.9}, {"member": "Ar", "note": "In its lowest form the guest has taken a host atom's site, and pushed that atom out. Its own record lists a doubt.", "r²SCAN": -29.4, "r²SCAN+rVV10": -29.6, "PBEsol": -28.2, "RPBE": -26.6}, {"member": "Br", "note": "In its lowest form the guest has taken a host atom's site, and pushed that atom out. With vacancies in equilibrium, r²SCAN has at most about 10^-6 of the guests as interstitials at 400 °C.", "r²SCAN": -30.2, "r²SCAN+rVV10": -30.5, "PBEsol": -27.8, "RPBE": -26.4}, {"member": "I", "note": "In its lowest form the guest has taken a host atom's site, and pushed that atom out. In the lowest interstitial at least one of the host's atoms has left its own site, which may take a high barrier. The values assume that such an atom stays near, though it may go off altogether and leave the guest with a vacancy. With vacancies in equilibrium, r²SCAN has at most about 10^-13 of the guests as interstitials at 400 °C. Its own record lists a doubt.", "r²SCAN": -27.3, "r²SCAN+rVV10": -27.7, "PBEsol": -26.2, "RPBE": -24.9}], "agreement": {"margin": 0.3, "all methods": {"on_each_member's_sign": {"agree": 11, "disagree": 0}, "on_each_pair's_order": {"agree": 49, "disagree": 5, "too_close_to_tell": 1}}, "r²SCAN+rVV10 against r²SCAN": {"on_each_member's_sign": {"agree": 11, "disagree": 0}, "on_each_pair's_order": {"agree": 52, "disagree": 0, "too_close_to_tell": 3}, "mean_difference": -0.273, "mean_absolute_difference_as_percent_of_the_mean_size": 1.3, "mean_absolute_difference_in_changes_between_members_as_percent_of_their_mean_size": 4.2}, "PBEsol against r²SCAN": {"on_each_member's_sign": {"agree": 11, "disagree": 0}, "on_each_pair's_order": {"agree": 50, "disagree": 4, "too_close_to_tell": 1}, "mean_difference": 0.945, "mean_absolute_difference_as_percent_of_the_mean_size": 4.9, "mean_absolute_difference_in_changes_between_members_as_percent_of_their_mean_size": 16.1}, "RPBE against r²SCAN": {"on_each_member's_sign": {"agree": 11, "disagree": 0}, "on_each_pair's_order": {"agree": 52, "disagree": 1, "too_close_to_tell": 2}, "mean_difference": 2.27, "mean_absolute_difference_as_percent_of_the_mean_size": 9.9, "mean_absolute_difference_in_changes_between_members_as_percent_of_their_mean_size": 14.6}}}]}